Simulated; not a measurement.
{"formula": "Y3Ag2Ga3", "space_group": "Cmcm", "property": "optical response and colour of a metal", "method": {"name": "r²SCAN", "program": "dft", "known_error": "In our tests on 21 metals, its reflectance near 633 nm missed the measured one by 4 percentage points in the median, but by 19 to 28 in copper, TiN and AuAl₂, and in an earlier test by 38 in VN."}, "notes": ["The spectrum is that of independent particles, without local fields or spin–orbit coupling. The free electrons' damping isn't calculated, but taken as 0.1 eV. The transitions between bands are smeared by 0.1 eV, and their lifetimes, which would smooth peaks and dips, are left out.", "A reflectance is a flat surface's at normal incidence, and the colour is that of its mirror reflection in daylight. They and ε are means over polarisations. The film is free-standing and has that mean ε, and the sunlight is AM1.5G. The sphere is far smaller than the wavelength, and a value for a range is a mean over photon energy. The dip is the lowest clear local minimum from 390 to 750 nm, and its place is only rough.", "r²SCAN puts the filled d bands of Ag too high, so any transitions from them begin too low, in a true metal by some tenths of an eV.", "The lowest plasmon is taken as the first energy at which ε₁ rises through zero with an ε₂ under 2, or under 5 if that zero is sharp. The strongest peak of energy loss can lie far higher. Over 8 eV ε₁ often grazes zero, so the plasmon can be many eV wide, and another zero could have counted. Its energy hasn't been tested against measurement."], "values": {"unscreened_plasma_energy_of_free_electrons_eV": 3.08, "least_unscreened_plasma_energy_over_polarisations_eV": 2.31, "polarisation_of_plasmon_and_onset": "along a", "lowest_plasmon_eV": 13.05, "interband_onset_eV": null, "reflectance_percent": {"450 nm": 38, "550 nm": 47, "633 nm": 52, "650 nm": 53}, "permittivity_at_633_nm": {"ε1": -3.3, "ε2": 13}, "dip_in_reflectance": {"wavelength_nm": 430, "reflectance_percent": 36}, "interband_ε2": {"0.5 eV": 65, "0.75 eV": 50, "1 eV": 39, "1.25 eV": 27, "1.5 eV": 20, "2 eV": 13, "3 eV": 9.5, "5 eV": 8.4}, "plasmonic_quality_−ε1/ε2_at_633_nm": 0.25, "colour_CIELAB": {"L*": 75, "a*": 1, "b*": 10, "C*": 10}, "sunlight_absorbed_by_an_opaque_piece_percent": 44, "daylight_through_a_10_nm_film_percent": 37, "width_of_hyperbolic_range_eV": 0.0, "absorption_of_a_small_sphere_in_water_um2_per_um3": {"400 to 700 nm": 22, "700 to 1350 nm": 6.3}, "mean_interband_ε2_from_800_to_2500_nm": 39}, "structure": {"cell": {"a": 4.428, "b": 10.702, "c": 14.669}, "sites": [["Y", "4c", 0, 0.1384, 0.25], ["Y", "8f", 0, 0.4086, 0.109], ["Ag", "8f", 0, 0.2955, 0.5986], ["Ga", "4c", 0, 0.8513, 0.25], ["Ga", "8f", 0, 0.1053, 0.0405]], "relaxed_in": "r²SCAN", "starting_structure": "a calculated one from the Alexandria database"}, "ground_state": {"method": "r²SCAN", "program": "dft", "energy_above_hull_meV_per_atom": 35, "magnetic_order": "none"}, "notes_on_the_results": {"notes": ["The free electrons' plasma energy is 3.08 eV (3.8 along a, 2.9 along b and 2.3 along c). The plasmon is given for light polarised along a, where the crystal conducts best. That polarisation's ε₁ first rises through zero at 2.12 eV, but with an ε₂ of 10 that is too damped to count as a plasmon. The lowest zero that is sharp, or has little loss, is the plasmon at 13.05 eV.", "For light polarised along a, the ε₂ of the transitions between bands is already over 1 at 0.3 eV, the lowest energy that is looked at, so no onset is given. A clear window, in which it stays under 1 just above the plasmon, is looked for only where the plasmon lies under 5 eV.", "At 633 nm, depending on the polarisation, it reflects 46% along a, 56% along b and 55% along c, a contrast of 10 points.", "Between 0.5 and 5 eV, a small sphere of it in water absorbs with its most prominent peak at 2.70 eV, where its cross-section for each volume is 29 μm² per μm³ and ε is −0.95 + 7.8i for the polarisation that absorbs most. By 5 eV that cross-section has risen further, to 59. The sphere's plasmon needs ε₁ near −3.5 and a small ε₂.", "From 2.12 eV to 2.77 eV, ε₁ is negative for one polarisation and positive for another, and that is the widest of several such stretches. But to count as hyperbolic it has to be larger in size than ε₂ in both, and no such range is 0.05 eV wide. Within that stretch it comes nearest at 2.36 eV, where ε is 2.9 + 11i along a, −3.9 + 10i along b and −1.4 + 11i along c."]}, "run_times": {"this_property": ["r²SCAN single point with independent-particle optics (16 atoms, 160 k-points, 40-point k-mesh for the optics, 241 bands, k·p interpolation between the k-points): 3.4 min on 4 vCPUs (AMD EPYC)."]}}